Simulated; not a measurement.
{"formula": "LaPtSi2", "space_group": "Cmcm", "property": "phonon-limited electrical resistivity", "method": {"name": "Harmonic phonons and their coupling to the electrons by linear response in PBEsol, with spin–orbit coupling, and then the Boltzmann equation, whose result our own script scales to the converged plasma energy", "program": "dft", "known_error": "In our tests on 16 heavy metals it gave 0.6 to 1.3 times the measured resistivities, and typically 0.85 times."}, "notes": ["The mesh of phonons stands for a supercell 13 Å wide. The electrons' smearing of 0.4 eV, with which the phonons were calculated, can hide a weak charge-density wave. For the sums over the Fermi surface, the phonons and their coupling were interpolated onto a much denser mesh.", "The resistivity that is given without an axis is the inverse of the conductivity's mean over directions, the mean free path is a mean too, and the plasma energy a root mean square.", "In our tests on 19 superconductors, which were without spin–orbit coupling, λ in PBEsol missed the value inferred from experiment by a factor of 1.4 on average.", "It's in PBEsol since we don't run r²SCAN's linear response with spin–orbit coupling."], "caution": "Some of these results are doubtful; see the notes after them.", "structure": {"cell": {"a": 4.366, "b": 16.894, "c": 4.272}, "sites": [["La", "4c", 0, 0.1057, 0.25], ["Pt", "4c", 0, 0.3192, 0.25], ["Si", "4c", 0, 0.4636, 0.25], ["Si", "4c", 0, 0.751, 0.25]], "relaxed_in": "r²SCAN", "starting_structure": "a calculated one from the Materials Project"}, "values": {"resistivity_300K_microohm_cm": 23, "resistivity_by_axis_300K_microohm_cm": {"a": 18, "b": 47, "c": 20}, "resistivity_rise_300K_percent_per_K": 0.38, "resistivity_77K_microohm_cm": 3.2, "resistivity_of_8nm_wire_along_best_of_three_axes_300K_microohm_cm": 32, "current_weighted_mean_free_path_300K_nm": 8.1, "drude_lifetime_300K_fs": 12, "electronic_thermal_conductivity_by_wiedemann_franz_300K_W_per_m_K": 31, "plasma_energy_eV": 4.2, "plasma_energy_by_axis_eV": {"a": 4.8, "b": 2.9, "c": 4.6}, "root_mean_square_fermi_speed_1e6_m_per_s": 0.59, "states_of_both_spins_at_fermi_level_per_eV_per_atom": 0.36, "electron_phonon_coupling_lambda": 0.37, "transport_electron_phonon_coupling": 0.36, "phonon_energy_below_which_half_of_the_transport_coupling_lies_meV": 20, "phonon_energy_below_which_half_of_the_resistivity_at_77K_lies_meV": 14}, "ground_state": {"method": "r²SCAN", "program": "dft", "energy_above_hull_meV_per_atom": 0, "magnetic_order": "none"}, "notes_on_the_results": {"notes": ["The values aren't for the structure given, but for the one to which it relaxes again in PBEsol without spin–orbit coupling, where its volume is 2.5% smaller.", "In μΩ cm, the resistivity is 1207 times the transport coupling, λ_tr, over the square of the plasma energy in eV, times 0.93 for how fully 300 K excites the phonons, and times 1.01 for the rest: the current favours the states that scatter least, and the bands change within kT of the Fermi level. The rise with temperature and the value at 77 K are by Ziman's formula, which at 77 K lay 10 to 80% above the full Boltzmann equation in our tests.", "The wire is a square one along a, the best of three directions at right angles, whose walls scatter every electron diffusely. Wires in other directions may differ: in our two tests on cubic metals, they gave up to 7% more in NiAl, and about twice as much in ReO₃.", "The mean free path isn't scaled to the converged plasma energy, and its convergence with the mesh for the Fermi surface wasn't checked. With an eighth of the points on the mesh for the Fermi surface, the resistivity comes out within 1%, and the wire's differs by under 1%. The full mesh's density of states is within 3% of the converged one. The phonons' own mesh wasn't refined. The phonons were calculated directly at none of the wavevectors that would double the primitive cell, so an instability there could be missed."]}, "run_times": {"this_property": ["PBEsol single point, 2 runs (8 atoms): 6 s (64 k-points) and 16 s (540 k-points) on 4 vCPUs (Intel Xeon).", "PBEsol relaxation (8 atoms, 280 k-points, 6 steps): 16 s on 4 vCPUs (Intel Xeon 6975P-C).", "PBEsol+SOC DFPT electron–phonon coupling with its ground state, Boltzmann resistivity and Eliashberg equations (8 atoms, 405 k-points, 15-point q-mesh, 7,680-point fine k- and q-mesh): 59 min on 60 vCPUs (Intel Xeon).", "Together these used 59 vCPU-hours."]}}